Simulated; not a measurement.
{"formula": "Sr2Ir3PtSi4", "space_group": "P-4m2", "property": "relaxed structure and formation energy", "method": {"name": "r²SCAN", "program": "dft", "known_error": "On alloys and other crystals with few anions or none in our tests, it missed measured formation enthalpies by 0.05 eV per atom and volumes by 1.5% on average. Its competing phases and elements may have used any of our builds. Put on one zero, their energies agreed within 0.13 meV per atom in nine of ten, but about one magnetic run in fifty ended in another state."}, "notes": ["A learned potential took the relaxation's first steps, and DFT finished it. No distortion of lower symmetry was looked for, except any that an order of spins or orbitals brings, so the crystal may be unstable against one.", "The values with spin–orbit coupling rest on a further run, with no atom moved. All the others leave it out.", "The hull is built from a list of measured and predicted phases of these elements, in the same method. Most of those were relaxed by a learned potential and then loosely by DFT, which in a few left the potential's cell as it was.", "In our tests the cohesive energies of 22 transition metals missed by 0.4 eV per atom on average, and a compound carries its elements' errors in proportion.", "The states at the Fermi level are averaged over about 0.1 eV.", "A label such as Ir1 counts that element's sites, in the structure's order.", "The formation energy is relative to fcc Sr (ferromagnetic in r²SCAN, unlike the real metal; the moments lower that metal by about 8 meV per Sr atom), fcc Ir, fcc Pt and diamond Si.", "Our list of phases has no other structure of this formula, so none was compared."], "structure": {"cell": {"a": 4.157, "c": 10.254}, "sites": [["Sr", "2g", 0, 0.5, 0.2545], ["Ir", "1a", 0, 0, 0], ["Ir", "2g", 0, 0.5, 0.6234], ["Pt", "1b", 0.5, 0.5, 0], ["Si", "1c", 0.5, 0.5, 0.5], ["Si", "1d", 0, 0, 0.5], ["Si", "2g", 0, 0.5, 0.8696]], "relaxed_in": "r²SCAN", "before_relaxation": {"source": "a calculated one from the Alexandria database", "space_group": "P-4m2", "cell": {"a": 4.195, "c": 10.245}, "sites": [["Sr", "2g", 0, 0.5, 0.2552], ["Ir", "1a", 0, 0, 0], ["Ir", "2g", 0, 0.5, 0.6228], ["Pt", "1b", 0.5, 0.5, 0], ["Si", "1c", 0.5, 0.5, 0.5], ["Si", "1d", 0, 0, 0.5], ["Si", "2g", 0, 0.5, 0.8684]]}}, "values": {"formation_energy_eV_per_atom": -0.872, "energy_above_hull_meV_per_atom": 98, "cohesive_energy_eV_per_atom": 5.8, "band_gap_eV": 0.0, "states_at_fermi_level_per_eV_per_atom": 0.53, "unenhanced_sommerfeld_coefficient_mJ_per_K2_per_mol_of_atoms": 1.25, "density_g_per_cm3": 9.93, "volume_Å3_per_atom": 17.72, "magnetic_order": "none", "formation_energy_with_spin_orbit_eV_per_atom": -0.862, "band_gap_with_spin_orbit_eV": 0.0, "states_at_fermi_level_with_spin_orbit_per_eV_per_atom": 0.41, "dimensions_of_bonding": 3, "is_polar": false, "nearest_neighbours_Å": {"Ir–Si": 2.43, "Pt–Si": 2.47, "Sr–Ir": 3.19}, "neighbours": {"Sr": "6 Ir (4 at 3.19 and 2 at 3.34 Å), 8 Si (4 at 3.20 and 4 at 3.26 Å) and 2 Pt at 3.34 Å", "Ir1": "4 Si at 2.47 Å, 4 Pt at 2.94 Å and 4 Sr at 3.34 Å", "Ir2": "5 Si (4 at 2.43 and 1 at 2.52 Å) and 4 Sr at 3.19 Å", "Pt": "4 Si at 2.47 Å, 4 Ir at 2.94 Å and 4 Sr at 3.34 Å", "Si1 and Si2": "4 Ir at 2.43 Å, 4 Si at 2.94 Å and 4 Sr at 3.26 Å", "Si3": "3 Ir (2 at 2.47 and 1 at 2.52 Å), 2 Pt at 2.47 Å and 4 Sr at 3.20 Å"}, "shortest_distances_of_other_pairs_Å": {"Ir–Ir": 3.88}, "lowest_mixture_of_other_formulas": [{"formula": "SrIr2Si2", "space_group": "I4/mmm", "share_of_atoms": 0.75, "formation_energy_eV_per_atom": -0.959, "structure_is_by_analogy": true}, {"formula": "SrPt2Si2", "space_group": "C2/c", "share_of_atoms": 0.25, "formation_energy_eV_per_atom": -1.004, "structure_is_from": "our own calculations"}], "energy_above_that_mixture_meV_per_atom": 98}, "notes_on_the_results": {"notes": ["No lower state came from starting with parallel or opposed spins."]}, "run_times": {"relaxation_and_ground_state": ["The learned potential PET-MAD, first guess at the structure, which DFT may not use (10 atoms): 13 s on 4 vCPUs (AMD EPYC).", "r²SCAN single point, 9 runs (10 atoms): from 9 s (196 k-points, light settings) to 29 s (196 k-points, spin-polarised, light settings) on 4 vCPUs (AMD EPYC), summing to 2.5 min.", "r²SCAN single point, 3 runs (20 atoms, spin-polarised, light settings): from 14 s (98 k-points) to 31 s (108 k-points) on 16 vCPUs (AMD EPYC), summing to 61 s.", "r²SCAN relaxation (10 atoms, 256 k-points, 6 steps): 13 s on 16 vCPUs (Intel Xeon).", "r²SCAN single point with band energies (10 atoms, 256 k-points, bands at 126 k-points): 8 s on 16 vCPUs (AMD EPYC).", "r²SCAN single point with density of states (10 atoms, 147 k-points, 1,176-point k-mesh for the density of states): 20 s on 4 vCPUs (AMD EPYC).", "r²SCAN+SOC single point with density of states (10 atoms, 147 k-points, 1,176-point k-mesh for the density of states): 32 s on 16 vCPUs (AMD EPYC).", "Together these used 43 vCPU-minutes."]}}